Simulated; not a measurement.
{"formula": "Sr2Pt4AgGa3", "space_group": "P-4m2", "property": "plasma frequency and Fermi velocity", "method": {"name": "r²SCAN", "program": "The DFT code and BoltzTraP2 26.3.1", "known_error": "In our tests on 28 metals, its plasma frequencies missed the measured ones by 13% in the median and were mostly too high, most of all in the magnets Fe and FeSn, at 1.7 and 2.6 times the measured."}, "notes": ["BoltzTraP2 interpolated the bands from 270 irreducible k-points. The sums over the Fermi surface are at 300 K, without spin–orbit coupling. The plasma frequency is Drude's, unscreened. All electrons are taken to have one mean free path λ, which isn't calculated. Correlations that make electrons heavier are left out."], "structure": {"cell": {"a": 4.237, "c": 11.074}, "sites": [["Sr", "2g", 0, 0.5, 0.2525], ["Pt", "1a", 0, 0, 0], ["Pt", "1b", 0.5, 0.5, 0], ["Pt", "2g", 0, 0.5, 0.6495], ["Ag", "1c", 0.5, 0.5, 0.5], ["Ga", "1d", 0, 0, 0.5], ["Ga", "2g", 0, 0.5, 0.8733]], "relaxed_in": "r²SCAN", "starting_structure": "a calculated one from the Alexandria database"}, "values": {"plasma_frequency_eV": 3.81, "rms_fermi_velocity_1e5_m_per_s": 5.09, "resistivity_times_mean_free_path_1e-16_ohm_m2": 18.4, "lowest_plasma_frequency_eV": 3.62, "highest_plasma_frequency_eV": 4.17, "resistivity_times_mean_free_path_along_best_axis_1e-16_ohm_m2": 17.4, "resistivity_times_mean_free_path_along_worst_axis_1e-16_ohm_m2": 18.9}, "ground_state": {"method": "r²SCAN", "program": "dft", "energy_above_hull_meV_per_atom": 42, "magnetic_order": "none"}, "notes_on_the_results": {"notes": ["The plasma frequency is 3.62 eV in the ab plane and 4.17 along c, with a root mean square of 3.81. On their own k-mesh, these sums have 0.43 states per eV and atom at the Fermi level.", "The resistivity times λ is 18.9 × 10⁻¹⁶ Ω m² in the ab plane and 17.4 along c, with a harmonic mean of 18.4."]}, "run_times": {"this_property": ["r²SCAN single point with band energies (10 atoms, 256 k-points, bands at 50 k-points): 33 s on 4 vCPUs (AMD EPYC).", "r²SCAN single point with band energies, 4 runs (10 atoms, 256 k-points): from 14 s (bands at 105 k-points) to 38 s (bands at 320 k-points) on 16 vCPUs (AMD EPYC), summing to 98 s.", "BoltzTraP2, band interpolation and Boltzmann transport, 3 runs (10 atoms, 9 bands): from 6 s (270 irreducible k-points) to 7 s (105 irreducible k-points) on 4 vCPUs (AMD EPYC), summing to 20 s.", "Together these used 30 vCPU-minutes."]}}